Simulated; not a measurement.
{"formula": "CsRhTeO6", "space_group": "P312", "property": "relaxed structure and formation energy", "method": {"name": "r²SCAN", "program": "dft", "known_error": "On oxides and halides in our tests, it missed measured formation enthalpies by 0.07 eV per atom and volumes by 1% on average. Its competing phases and elements may have used any of our builds. Put on one zero, their energies agreed within 0.13 meV per atom in nine of ten, but about one magnetic run in fifty ended in another state."}, "notes": ["A learned potential took the relaxation's first steps, and DFT finished it. No distortion of lower symmetry was looked for, except any that an order of spins or orbitals brings, so the crystal may be unstable against one.", "The values with spin–orbit coupling rest on a further run, with no atom moved and the spins started along c. All the others leave it out.", "The hull is built from a list of measured and predicted phases of these elements, in the same method. Most of those were relaxed by a learned potential and then loosely by DFT, which in a few left the potential's cell as it was.", "In our tests the cohesive energies of 22 transition metals missed by 0.4 eV per atom on average, and a compound carries its elements' errors in proportion.", "The formation energy is relative to bcc Cs, fcc Rh, trigonal Te and O₂ molecules.", "Our list of phases has no other structure of this formula, so none was compared.", "Its gap is called direct or indirect in the zone of the magnetic cell, which is twice as large as the crystal's primitive cell and folds its bands.", "The magnetic orders were compared without spin–orbit coupling, which is strong on Rh, and can change which is lowest.", "r²SCAN can choose the wrong magnetic order, or give one to a crystal that really has none."], "caution": "Some of these results are doubtful; see the notes after them.", "structure": {"cell": {"a": 5.208, "c": 6.8}, "sites": [["Cs", "1a", 0, 0, 0], ["Rh", "1d", "1/3", "2/3", 0.5], ["Te", "1f", "2/3", "1/3", 0.5], ["O", "6l", 0.3912, 0.0018, 0.6626]], "relaxed_in": "r²SCAN", "before_relaxation": {"source": "a calculated one from the Alexandria database", "space_group": "P312", "cell": {"a": 5.29, "c": 6.85}, "sites": [["Cs", "1a", 0, 0, 0], ["Rh", "1d", "1/3", "2/3", 0.5], ["Te", "1f", "2/3", "1/3", 0.5], ["O", "6l", 0.3901, 0.0017, 0.6639]]}}, "values": {"formation_energy_eV_per_atom": -1.12, "energy_above_hull_meV_per_atom": 28, "cohesive_energy_eV_per_atom": 3.95, "band_gap_eV": 0.52, "gap_is_direct": false, "least_direct_gap_eV": 0.62, "density_g_per_cm3": 4.78, "volume_Å3_per_atom": 17.74, "magnetic_order": "antiferromagnetic", "kind_of_order_is_decided_in_this_method": true, "net_moment_μB_per_formula_unit": 0.0, "formation_energy_with_spin_orbit_eV_per_atom": -1.113, "band_gap_with_spin_orbit_eV": 0.49, "dimensions_of_bonding": 3, "is_polar": false, "nearest_neighbours_Å": {"Te–O": 1.95, "Rh–O": 1.96, "Cs–O": 3.07}, "neighbours": {"Cs": "6 O at 3.07 Å [6 more O at 3.92 Å]", "Rh": "6 O at 1.96 Å [RhO₆ octahedron, angles 79 to 101°]", "Te": "6 O at 1.95 Å [TeO₆ octahedron, angles 80 to 101°]", "O": "1 Te at 1.95 Å, 1 Rh at 1.96 Å (Te–O–Rh 101°) and 1 Cs at 3.07 Å"}, "lowest_mixture_of_other_formulas": [{"formula": "RhO2", "space_group": "P4_2/mnm", "share_of_atoms": 0.333, "formation_energy_eV_per_atom": -0.956, "structure_is_from": "the Materials Project"}, {"formula": "CsTe2O6", "space_group": "R-3m", "share_of_atoms": 0.333, "formation_energy_eV_per_atom": -1.29, "structure_is_from": "the Materials Project"}, {"formula": "Cs2TeO4", "space_group": "Pnma", "share_of_atoms": 0.259, "formation_energy_eV_per_atom": -1.53, "structure_is_from": "the Materials Project"}, {"formula": "O2", "space_group": "C2/m", "share_of_atoms": 0.074, "formation_energy_eV_per_atom": -0.028, "structure_is_from": "the Materials Project"}], "energy_above_that_mixture_meV_per_atom": 28}, "notes_on_the_results": {"notes": ["Through its 6 O, Rh shares edges with 3 Te. Through its 6 O, Te shares edges with 3 Rh. That count leaves out Cs.", "Without a U, the gap in r²SCAN of a compound with moments on an open d shell can be several times too narrow."]}, "run_times": {"relaxation_and_ground_state": ["The learned potential PET-MAD, first guess at the structure, which DFT may not use (9 atoms): 15 s on 4 vCPUs (AMD EPYC).", "r²SCAN single point, 10 runs: from 12 s (9 atoms, 150 k-points, light settings) to 55 s (9 atoms, 294 k-points, spin-polarised) on 4 vCPUs (Intel Xeon), summing to 4.4 min.", "r²SCAN single point, 4 runs (spin-polarised): from 9 s (18 atoms, 96 k-points, light settings) to 45 s (36 atoms, 48 k-points, light settings) on 16 vCPUs (Intel Xeon), summing to 99 s.", "r²SCAN relaxation, 2 runs (spin-polarised): 8 s (9 atoms, 150 k-points, 6 steps) and 25 s (18 atoms, 72 k-points, 5 steps) on 16 vCPUs (Intel Xeon).", "r²SCAN single point with band energies, 3 runs (18 atoms, spin-polarised): from 16 s (40 k-points, bands at 13 k-points) to 66 s (162 k-points, bands at 129 k-points) on 16 vCPUs (Intel Xeon), summing to 1.9 min.", "r²SCAN+SOC single point with band energies (18 atoms, 40 k-points, bands at 13 k-points): 73 s on 16 vCPUs (Intel Xeon).", "Together these used 1.7 vCPU-hours."]}}